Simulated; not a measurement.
{"formula": "Zr2Fe3Co", "space_group": "R-3m", "property": "magnetic moments under pressure", "method": {"name": "r²SCAN, from cells of slightly less and more volume with the shape and atoms relaxed, at 0 K", "program": "dft", "known_error": "In our tests of r²SCAN on three strongly magnetic metals, the net moment's fall with pressure was within 12% of the measured one in two of them, but three times too small in YFe₂, and in 29 crystals whose d ln m/d ln V was 1 or more, another meta-GGA found no magnetic order in half, and typically differed by a factor of two in the rest."}, "notes": ["The remaining notes are on the crystal's structure and ground state.", "r²SCAN puts the magnetic metals Cr, Fe and Co too low in energy beside many of their compounds, so one that has been made can seem unstable, most of all where that element is among its competing phases.", "r²SCAN can give a metal moments that are too large, or that the real one lacks, and can choose the wrong order."], "values": {"log_moment_slope_with_log_volume": 1.16, "hydrostatic_bulk_modulus_GPa": 140}, "structure": {"cell": {"a": 5.02, "c": 12.193}, "sites": [["Zr", "6c", 0, 0, 0.3747], ["Fe", "9d", 0.5, 0, 0.5], ["Co", "3a", 0, 0, 0]], "relaxed_in": "r²SCAN", "starting_structure": "a calculated one from the Alexandria database"}, "ground_state": {"method": "r²SCAN", "program": "dft", "energy_above_hull_meV_per_atom": 24, "magnetic_order": "ferrimagnetic"}, "notes_on_the_results": {"notes": ["With 2% less and more volume (steps of 0.02 in ln V), and the shape and atoms relaxed, in the same magnetic order, the pressure changes by +2.92 and −2.68 GPa, which is a bulk modulus of 140 GPa. Each 1% of volume changes a by 0.36% and c by 0.29%.", "The integral of the spin density's size, which is 2.01 μB per atom, changes by −2.34% when squeezed and by +2.31% when stretched, so d ln m/d ln V is 1.16. The net moment changes by −0.124 and +0.121 μB per formula unit."]}, "run_times": {"this_property": ["r²SCAN relaxation in a fixed cell, 5 runs (6 atoms, 1,024 k-points, spin-polarised): from 9 s (1 step) to 17 s (3 steps) on 16 vCPUs (AMD EPYC), summing to 69 s."]}}